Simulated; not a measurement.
{"formula": "Sr3(PO4)2", "space_group": "R-3m", "property": "the elastic constants, and the bulk, shear and Young's moduli, in a hybrid", "method": {"name": "small strains in a hybrid, starting from the crystal as relaxed in B3LYP", "program": "dft", "run_in": "B3LYP", "as_run": ["The DFT code strained the relaxed crystal in B3LYP. Its stresses are corrected for a coarse k-mesh by runs of r²SCAN."], "in_general": "The crystal is strained slightly along each independent direction, in the hybrid that relaxed it and its own magnetic order. Each cell's atoms are relaxed on a coarse k-mesh, and r²SCAN's change of stress on a fine one corrects for that, except in a magnetic or correlated insulator, or where a strain nearly closes r²SCAN's gap. The moduli are Hill's means at 0 K. The DFT code relaxes the crystal and each strained cell's atoms, and gives the stresses. Our own scripts combine them and fit the constants."}, "notes": ["The DFT code strained the relaxed crystal in B3LYP. Its stresses are corrected for a coarse k-mesh by runs of r²SCAN."], "structure": {"cell": {"a": 5.467, "c": 19.95}, "sites": [["Sr", "3a", 0, 0, 0], ["Sr", "6c", 0, 0, 0.2073], ["P", "6c", 0, 0, 0.4062], ["O", "6c", 0, 0, 0.3295], ["O", "18h", 0.1542, 0.8458, 0.5676]], "relaxed_in": "B3LYP", "starting_structure": "a measured one from the Crystallography Open Database"}, "values": {"bulk_modulus_in_GPa": 84, "shear_modulus_in_GPa": 37, "Young's_modulus_in_GPa": 97}, "notes_on_the_results": {"notes": ["Elastic constants in GPa (atoms relaxed under strains of about 1%, x along a and y in the plane of a and b): C₁₁ = 136, C₁₂ = 64.3, C₁₃ = 46.9, C₃₃ = 170, C₄₄ = 34.9, C₁₄ = −13.2.", "A polycrystal, by Hill's mean: bulk modulus 84.2 GPa, shear modulus 36.9 GPa, Young's modulus 96.7 GPa, Poisson's ratio 0.31.", "Held at B3LYP's lattice and not its own, and with its atoms relaxed, r²SCAN gives a bulk modulus of 78.9 GPa and a shear modulus of 39.5 GPa."]}, "run_times": {"this_calculation": ["r²SCAN relaxation in a fixed cell for the elastic constants (13 atoms, 128 k-points, 5 steps): 13 s on 4 vCPUs (AMD EPYC).", "r²SCAN relaxation in a fixed cell for the elastic constants, 4 runs (13 atoms, 128 k-points, 5 steps): 7 to 14 s each on 16 vCPUs, summing to 41 s.", "B3LYP relaxation in a fixed cell for the elastic constants, 4 runs (13 atoms, 25 k-points): from 12 s (3 steps) to 25 s (4 steps) on 16 vCPUs, summing to 64 s.", "r²SCAN single point for the elastic constants, 8 runs (13 atoms): from 5 s (25 k-points) to 12 s (128 k-points) on 4 vCPUs (AMD EPYC), summing to 61 s.", "Together these used 33 vCPU-minutes."]}}